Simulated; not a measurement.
{"formula": "AcNpN3", "space_group": "R-3c", "property": "magnetic ground state among collinear orders", "method": {"name": "r²SCAN", "program": "dft", "known_error": "On compounds of Ce, Yb and the actinides in our tests, it told rightly whether a magnet has a net moment or is an antiferromagnet in 29 of 41, and gave moments to 30 of 43 that have no magnetic order."}, "notes": ["The moments are spins alone, and a site's is that within a sphere whose radius is about 0.4 of its atom's shortest bond.", "The values with spin–orbit coupling rest on a further run, with no atom moved and the spins started along c. All the others leave it out. A small change in an actinide's spin doesn't show that the coupling matters little.", "A partly filled 5f shell has several states in r²SCAN, and a calculation can end in one that is up to 0.1 eV per atom above the lowest, with another gap and another ranking of the magnetic orders.", "The moments on neptunium are the spins alone, without the orbital moment, which opposes the spin and is usually as large or larger. The real moments on neptunium, and their order, may be quite different, or they may vanish.", "The fillings of the 5f orbitals in these states weren't compared, so some of the difference between them may not be a coupling of the spins.", "r²SCAN puts the filled 5f levels of neptunium too high and the empty ones too low, so the real gap may be much wider than r²SCAN's.", "With spin–orbit coupling a gap in r²SCAN is usually too narrow, so it needn't be nearer the real one than the gap without."], "caution": "Some of these results are doubtful; see the notes after them.", "structure": {"cell": {"a": 6.058, "c": 14.615}, "sites": [["Ac", "6a", 0, 0, 0.25], ["Np", "6b", 0, 0, 0], ["N", "18e", 0.4423, 0, 0.25]], "relaxed_in": "r²SCAN", "starting_structure": "a guess, made by putting other elements into another crystal's structure, and relaxing or resizing it with learned potentials"}, "values": {"magnetic_order": "antiferromagnetic", "kind_of_order_is_decided_in_this_method": true, "net_moment_μB_per_formula_unit": 0.0, "site_moments_μB": {"Np": [1.24, -1.24]}, "with_spin_orbit": {"sizes_of_spin_moments_μB": {"Np": 1.15}}, "without_it_on_the_same_k_points": {"sizes_of_spin_moments_μB": {"Np": 1.24}}, "list_of_orders": [{"order": "the ground state's order (spins opposed in all of the Np–Np pairs at 4.26 Å and none at 6.00 Å)", "energy_meV_per_magnetic_atom": -50}, {"order": "spins opposed in 2/3 of the Np–Np pairs at 4.26 Å and 2/3 at 6.00 Å", "energy_meV_per_magnetic_atom": -33}, {"order": "spins opposed in half of the Np–Np pairs at 4.26 Å and all at 6.00 Å", "energy_meV_per_magnetic_atom": -22}, {"order": "spins opposed in half of the Np–Np pairs at 4.26 Å and 1/3 at 6.00 Å", "energy_meV_per_magnetic_atom": -22}, {"order": "parallel spins", "energy_meV_per_magnetic_atom": 0}]}, "ground_state": {"method": "r²SCAN", "program": "dft", "energy_above_hull_meV_per_atom": 0}, "notes_on_the_results": {"notes": ["By their coarse meshes of k-points, the list's energies can be several meV off.", "Spins are opposed in all of the Np–Np pairs at 4.26 Å and in none at 6.00 Å. The spins form alternating (101) layers, 2.5 Å apart. The pairs that N bridges at over 140° are Np–N–Np at 4.26 Å (161°), all opposed.", "This is the lowest state found from eight collinear starts. The list's distances and energies, per Np, are from rougher runs with fewer k-points, on the structure relaxed from parallel spins. With the full k-points, and relaxed only where that promised a gain, this state lies 50 meV per Np below parallel spins. Relaxing this order promised next to no gain, so its structure is the one to which the parallel start relaxed. The list leaves out further states, from −16.6 up."]}}